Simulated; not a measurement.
{"step": "cyclo[CH(SiH)CHCHCHCH]* → cyclo[CH(Si)CHCHCHCH]* + H*", "face": "PtSi(011)", "about": "Part of a network of reactions for the thermal atomic layer deposition of PtSi on itself. The slab was cut from the crystal at rev-vdW-DF2's lattice (a = 5.657, b = 3.626, c = 5.967 Å), and is 8.2 Å thick, with its lowest 50% of atoms held and Si outermost. In rev-vdW-DF2 it had the lowest surface energy of 37 endings of 9 low-index faces that aren't polar, each in its smallest cell, at chemical potentials midway between those of the film's equilibria with its two neighbouring solids. In rev-vdW-DF2's tests of this slab with Cl, CO and an adatom, a finer k-mesh than the energies' moved an energy of adsorption by up to 0.02 eV (1.4%), and more held layers by 0.11 eV (9.7%), where the percentages are of those energies' mean size.", "method": "Plane-wave PAW DFT in our DFT code. rev-vdW-DF2 made the structures and vibrations, from starts that learned potentials proposed, and r²SCAN+rVV10, optB88-vdW and RPBE are single points on those structures. optB88-vdW is close kin to rev-vdW-DF2, so their agreement shows little, and RPBE has no dispersion, so it binds large fragments too weakly. A star marks what is adsorbed. Each fragment is alone in its cell on a clean face, where a film that grows is crowded and rough. Energies are electronic, with no zero-point energy unless they say so. The slab is Pt48Si48, with its lowest 48 atoms held, in a cell of 1.58 nm² by 25 Å, with a dipole correction. Its k-mesh is 2×2 shifted for structures and 2×2 shifted for energies, which are extrapolated from a Gaussian smearing of 0.2 eV. Each energy had a search for lower electronic states. rev-vdW-DF2's also tested for a magnet, and the other methods have spin only where it found one. Wavenumbers are with the slab held still, so by the reduced mass the stretch of a bond to one of its atoms is too low, by up to about half where that atom is much the lighter. Reactants and products are each at their lowest found, and apart, from runs that aren't among those timed here. Atoms count as bonded within 1.22 times the sum of their covalent radii plus 0.1 Å, and hollows of different stacking aren't told apart.", "search": "The learned potential PET-MAD began 18 scans and 40 guesses with the bonds half made, and refined the lowest, which it also tried at 24 other places. Another learned potential climbed from 32 copies of the lowest tops. DFT tried 1 of the lowest paths, and a lower one may exist. Moves between sites and conformers are taken to be faster than the step. One calculator jumped between all these structures, which is the likely cause of any warning on its trajectory's energy.", "known_errors": ["Against 15 barriers of small molecules on Ru, Rh, Ir and NiAl, derived from measurements (three are those of functionals that match molecular beams, one of them RPBE), the mean absolute error was 0.41 eV (46% of the mean size) in rev-vdW-DF2, 0.50 (55%) in r²SCAN+rVV10, 0.35 (39%) in optB88-vdW and 0.16 (18%) in RPBE. On average rev-vdW-DF2 put the 7 from the gas 0.56 eV (77%) too low, the 5 splittings on the surface 0.29 eV (31%) too low and the 3 recombinations 0.28 eV (22%) too high. In rev-vdW-DF2, 29 differences between them of over 0.2 eV (0.87 on average) were 58% off, and 86% had the right sign. So rev-vdW-DF2 missed our pass mark (0.2 eV and 25%, with differences under 50% off and 85% right in sign). RPBE met it. Trends between faces are barely tested. No measured case had a halogen, a precursor or a large ligand, or was on Mo or a silicide.", "A random 162 steps were searched again on PET-MAD alone, about three times as hard and from another seed. In rev-vdW-DF2 its top was over 0.1 eV lower (about 14% of a typical barrier) in 24, and that much higher in 11. Only 10 of the lower ones were converged saddles that lead to the products, and those were at most 0.5 eV lower.", "As a test of the program alone, VASP made r²SCAN+rVV10 single points on the same structures for 1099 steps of smaller fragments without spin. Its barriers differed from our DFT code's by a mean 0.004 eV (0.6% of their mean size), and by at most 0.03."], "outcome": "The top is a saddle that was converged on DFT's forces, with a negative curvature along its mode. DFT relaxations from its two sides gave the structures before and after it. Those could stop at 0.05 eV/Å, so either may be a shelf and no true minimum.", "top_above_the_reactants_eV": {"rev-vdW-DF2": 0.49, "r²SCAN+rVV10": 0.57, "optB88-vdW": 0.63, "RPBE": 0.47, "range": "0.16 eV, 30% of their mean size (0.14 eV without RPBE)"}, "reaction_energy_eV": {"rev-vdW-DF2": -0.25, "r²SCAN+rVV10": -0.28, "optB88-vdW": -0.14, "RPBE": -0.36, "range": "0.22 eV, 85% of their mean size (0.14 eV without RPBE)", "signs": "agree"}, "rates": {"about": "By transition-state theory, at kT/h over the highest in free energy of the top and the two sides, with no tunnelling, diffusion or count of equivalent paths. Where two fragments meet, a constant is per site, and is to be multiplied by both coverages. The adsorbate's atoms vibrate harmonically on a rigid slab, with imaginary modes and those under 50 cm⁻¹ raised to that, which understates the entropy of what is loosely bound.", "°C": [200, 300, 400], "forward": {"rev-vdW-DF2_zero_point_change_to_the_top_eV": -0.1, "rev-vdW-DF2_prefactor_over_the_top_at_300_°C_per_s": "1.1e+13", "log10_rate_constant_per_s": {"rev-vdW-DF2": [8.8, 9.6, 10.1], "r²SCAN+rVV10": [7.9, 8.9, 9.5], "optB88-vdW": [7.3, 8.4, 9.1], "RPBE": [9.0, 9.8, 10.3], "range": [1.7, 1.4, 1.2], "range_without_RPBE": [1.5, 1.2, 1.0]}}, "backward": {"rev-vdW-DF2_zero_point_change_to_the_top_eV": -0.08, "rev-vdW-DF2_prefactor_over_the_top_at_300_°C_per_s": "8.4e+12", "log10_rate_constant_per_s": {"rev-vdW-DF2": [5.8, 7.1, 8.0], "r²SCAN+rVV10": [4.7, 6.1, 7.2], "optB88-vdW": [5.5, 6.9, 7.8], "RPBE": [4.9, 6.3, 7.4], "range": [1.1, 1.0, 0.8], "range_without_RPBE": [1.1, 1.0, 0.8]}}}, "in_rev-vdW-DF2": {"apart": {"cyclo[CH(SiH)CHCHCHCH]*": "Si to 2 Pt and 1 Si; C to 1 Si (×2)", "H*": "H to 1 Si", "cyclo[CH(Si)CHCHCHCH]*": "Si to 3 Pt and 2 Si; C to 1 Si (×2)"}, "along_the_path": {"before": {"eV_against_the_top_on_the_structures_mesh": -0.46, "parting_Si1–H2_Å": 1.5, "bonded": "Si to 2 Pt; C to 1 Si (×2)"}, "top": {"eV_against_the_top_on_the_structures_mesh": 0.0, "parting_Si1–H2_Å": 1.81, "bonded": "Si to 3 Pt and 2 Si; H to 1 Si; C to 1 Si (×2)"}, "after": {"eV_against_the_top_on_the_structures_mesh": -0.54, "parting_Si1–H2_Å": 3.19, "bonded": "Si to 3 Pt and 1 Si; H to 1 Si; C to 1 Si (×2)"}}, "at_the_top": {"bonds_to_the_slab_Å": {"Si1–Pt(s)": [2.46, 2.59, 2.64], "Si1–Si(s)": [2.82, 2.9], "H2–Si(s)": [1.71], "C5–Si(s)": [1.97], "C11–Si(s)": [1.97]}, "own_bonds_Å": {"Si1–H2": 1.81, "Si1–C3": 1.94, "C3–C5": 1.57, "C5–C7": 1.51, "C7–C9": 1.35, "C3–C11": 1.56, "C9–C11": 1.5}, "bader_charge_e": -0.8, "bader_charges_e": {"Si1": 1.34, "C3": -0.59, "C5": -0.56, "C7": -0.05, "C9": -0.04, "C11": -0.57}, "work_function_eV": {"clean": 5.07, "with_it": 4.52}, "d_band_centre_of_the_bonded_atoms_when_clean_eV": -3.44, "largest_move_of_a_slab_atom_Å": 0.27, "wavenumbers_cm-1": "673i 108 134 158 208 265 283 339 363 446 606 637 657 725 745 754 852 900 916 958 981 1026 1037 1092 1098 1144 1202 1212 1218 1303 1562 2911 2965 2986 3087 3107", "structure_Å": "Si1 0.00 0.00 0.63; H2 -0.90 1.44 1.25; C3 0.70 -1.26 1.93; H4 0.40 -0.94 2.94; C5 0.34 -2.78 1.79; H6 -0.60 -3.04 2.30; C7 1.57 -3.44 2.34; H8 1.62 -4.51 2.58; C9 2.63 -2.61 2.35; H10 3.65 -2.88 2.62; C11 2.26 -1.24 1.85; H12 2.70 -0.40 2.42; Si(s) -0.35 0.96 -2.00; Pt(s) 0.49 -1.33 -1.38; Pt(s) 1.86 1.14 -0.78; Pt(s) -2.18 -0.29 -0.83; Si(s) -1.95 2.06 0.05; Si(s) 0.30 -3.45 -0.07; Si(s) 2.79 -1.01 -0.03"}}, "run_times": ["a search for a fragment's poses with the learned potential PET-MAD (108 atoms): 682 s on 16 vCPUs (Intel Xeon).", "a search for a step's saddles with the learned potential PET-MAD (108 atoms): 960 s on 16 vCPUs (AMD EPYC).", "rev-vdW-DF2 search for a saddle and its ends in our DFT code, with the learned potential PET-MAD choosing the steps (108 atoms): 651 s on 16 vCPUs (AMD EPYC).", "rev-vdW-DF2 relaxation of a slab in our DFT code (96 atoms): 43 s on 16 vCPUs (AMD EPYC).", "rev-vdW-DF2 single point on a slab in our DFT code, with a search for lower electronic states, 3 runs (96 to 108 atoms): 25 to 342 s each on 16 vCPUs (AMD EPYC, Intel Xeon).", "r²SCAN+rVV10 single point on a slab in our DFT code, with a search for lower electronic states, 2 runs (96 to 108 atoms): 137 to 376 s each on 16 vCPUs (AMD EPYC).", "optB88-vdW single point on a slab in our DFT code, with a search for lower electronic states, 2 runs (96 to 108 atoms): 42 to 47 s each on 16 vCPUs (AMD EPYC).", "RPBE single point on a slab in our DFT code, with a search for lower electronic states, 2 runs (96 to 108 atoms): 25 to 32 s each on 16 vCPUs (AMD EPYC).", "searches for saddles and their ends with a learned potential, and not DFT (108 atoms): 21 s on one shared H100.", "rev-vdW-DF2 force constants of an adsorbate by finite differences in our DFT code, 2 runs (108 atoms): 845 to 1,282 s each on 16 vCPUs (AMD EPYC, Intel Xeon)."]}